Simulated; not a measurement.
{"formula": "BaAu2As2", "space_group": "C2/m", "property": "plasma frequency and Fermi velocity", "method": {"name": "r²SCAN", "program": "The DFT code and BoltzTraP2 26.3.1", "known_error": "In our tests on 28 metals, its plasma frequencies missed the measured ones by 13% in the median and were mostly too high, most of all in the magnets Fe and FeSn, at 1.7 and 2.6 times the measured."}, "notes": ["BoltzTraP2 interpolated the bands from 267 irreducible k-points. The sums over the Fermi surface are at 300 K, without spin–orbit coupling. The plasma frequency is Drude's, unscreened. All electrons are taken to have one mean free path λ, which isn't calculated. Correlations that make electrons heavier are left out."], "caution": "The crystal's structure or ground state is in some doubt; see the notes after the results.", "values": {"plasma_frequency_eV": 3.1, "rms_fermi_velocity_1e5_m_per_s": 4.71, "resistivity_times_mean_free_path_1e-16_ohm_m2": 26.3, "lowest_plasma_frequency_eV": 2.49, "highest_plasma_frequency_eV": 3.78, "resistivity_times_mean_free_path_along_best_axis_1e-16_ohm_m2": 19.3, "resistivity_times_mean_free_path_along_worst_axis_1e-16_ohm_m2": 36.1}, "structure": {"cell": {"a": 6.794, "b": 6.753, "c": 10.809, "beta": 100.22}, "sites": [["Ba", "4i", 0.1708, 0, 0.2534], ["Au", "4e", 0.25, 0.25, 0], ["Au", "4i", 0.2695, 0, 0.6079], ["As", "4h", 0, 0.2604, 0.5], ["As", "4i", 0.3544, 0, 0.8528]], "relaxed_in": "r²SCAN", "starting_structure": "a calculated one from the Alexandria database"}, "ground_state": {"method": "r²SCAN", "program": "dft", "energy_above_hull_meV_per_atom": 74, "magnetic_order": "none"}, "notes_on_the_results": {"notes": ["The plasma frequency is 3.78 eV normal to the bc plane, 2.90 along b and 2.49 along c, with a root mean square of 3.10. On their own k-mesh, these sums have 0.41 states per eV and atom at the Fermi level.", "The resistivity times λ is 19.3 × 10⁻¹⁶ Ω m² at 5° from the normal to the bc plane, 28.8 along b and 36.1 at 5° from c, with a harmonic mean of 26.3.", "The remaining notes are on the crystal's structure and ground state.", "Another structure of this formula, one built by analogy in space group P2_1/m, lies 19 meV per atom below the crystal."]}, "run_times": {"this_property": ["r²SCAN single point with band energies, 3 runs (10 atoms, 192 k-points): from 19 s (bands at 113 k-points) to 40 s (bands at 320 k-points) on 16 vCPUs (Intel Xeon), summing to 89 s.", "BoltzTraP2, band interpolation and Boltzmann transport, 2 runs (10 atoms): 3 s (6 bands, 267 irreducible k-points) and 4 s (5 bands, 113 irreducible k-points) on 4 vCPUs (AMD EPYC).", "Together these used 24 vCPU-minutes."]}}